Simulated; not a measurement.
{"molecule": "InH(OH)", "what": "The cross section and rate for the ionisation of hydrido(hydroxo)indium by electrons, with its polarisability, in the gas", "formula": "H2InO", "ligands": {"OH": "hydroxo"}, "about": "Each species is calculated as one molecule in vacuum, in its lowest form found. Molecules are chosen to fill series, and some have never been made.", "series": ["The ions of MH(OH), in the gas", "The ions of In(OH)X, in the gas", "The ions of InHX, in the gas", "The ions of InHₙ(OH), in the gas", "The ions of InH₂₋ₙ(OH)ₙ, in the gas", "The ions of InH(OH)ₙ, in the gas"], "method": {"structure": "The lowest form found of the neutral, a doublet, from starts that the learned potential OrbMol-v2 proposed. It was relaxed in ωB97X-D3(BJ), in PySCF.", "cross_section": "The binary-encounter-Bethe (BEB) model of Kim and Rudd (Phys. Rev. A 50, 3954), a formula with no fitted constant, on the binding and kinetic energies of Hartree–Fock orbitals from PySCF 2.15.1. Those are in def2-TZVP. The level with the largest share (99%) of the orbital that ωB97X-D3(BJ)'s ion lacks is moved to ωB97M-V's vertical ionisation energy, as is any that lies above that, and the others keep Hartree–Fock's energies, which are often too deep. The rates depend strongly on those levels, so they're rougher than the peak. It's the total over all the ions that a collision gives, but leaves out excitation followed by autoionisation. Orbitals of like energies are listed together. Atoms beyond Ne have that basis uncontracted, and SBKJC core potentials, after Huo and Kim (Chem. Phys. Lett. 319, 576). Ionisation from those cores is left out.", "on_G₀W₀'s_levels": "The same sum, on ωB97X-D3(BJ)'s orbitals in that basis, with their binding energies from PySCF's G₀W₀ (density-fitted, by analytic continuation), and with no level moved. Each estimates a band of the photoelectron spectrum, without spin–orbit coupling, though beyond about 20 eV a real band often breaks up into satellites. Levels that DFT puts deeper than 40 eV only keep DFT's energies, and are marked so. A level's make-up is Löwdin's, in the free atoms' orbitals. Each spin has levels of its own, which only roughly stand for the ion's multiplets.", "dipole_and_polarisability": "ωB97M-V without its VV10 term, in PySCF, with all electrons in x2c-TZVPPall and diffuse functions. The polarisability is the electronic part alone, from the dipole in small static fields."}, "checks_against_measurements": ["On 13 measured peak cross sections of main-group molecules (etchants, CO2 and halides of Si, Ga, Ge and Sn), BEB on Hartree–Fock's levels is off by a mean of 1.54 Å² (20.6%), and it misses the limits that were set beforehand (20% in values, 50% in their differences, and 85% of those with the right sign). Its mean signed error is -9.8%, and its largest is 3.71 Å². Its differences between related molecules are 38% off, and 10 of the 11 that are clearly not zero have the right sign. On those 13, BEB on G₀W₀'s levels is off by 22.7%, and misses the limits too. On 7 more (alcohols, oxides of nitrogen and C2H2), which are too few to judge, the two are off by 12.5% and 20.6%, or 16.1% and 19.5% with a rough value for SiMe4.", "The rates, and the cross sections away from the peak, aren't checked.", "On 240 measured photoelectron bands up to 20 eV, of 50 small closed-shell molecules with no metal (matched in order), G₀W₀ is off by a mean of 0.24 eV (1.6%) and at most 1.0 eV, which passes the limit of 3% that was set beforehand. On 58 measured first bands of closed shells, many with heavy atoms, G₀W₀ is off by a mean of 0.15 eV (1.3%) and at most 0.5 eV, which passes the limit of 3% that was set beforehand. Radicals' aren't checked.", "On 16 measured polarisabilities (of hydrides, halides, three metallocenes and OsO4), ωB97M-V is off by a mean of 0.31 Å³ (3.6%), which passes the limit of 6% that was set beforehand, as do its trends. It had no case like this one, so this counts as unchecked."], "vertical_ionisation_energy_eV": {"ωB97M-V": 8.08, "PBE0-D3(BJ)": 8.1, "r²SCAN-D4": 8.15, "B2GP-PLYP-D3(BJ)": 8.07, "CCSD(T)": 8.01}, "Hartree–Fock_orbitals_[binding_eV,kinetic_eV,electrons]": [[8.4, 21.6, 1, "moved to the ionisation energy"], [11.4, 32.6, 1], [12.4, 57.6, 2], [12.8, 38.1, 1], [13.2, 43.0, 1], [14.4, 41.0, 1], [16.9, 48.6, 2], [28.0, 122.0, 10], [34.5, 72.9, 2], [97.5, 89.6, 6], [144.8, 59.7, 2], [558.2, 794.5, 2]], "BEB_cross_section_Å²": {"10 eV": 0.272, "12 eV": 0.562, "15 eV": 1.29, "20 eV": 2.57, "30 eV": 4.23, "50 eV": 5.83, "70 eV": 6.28, "100 eV": 6.26, "200 eV": 5.27, "500 eV": 3.32, "1000 eV": 2.08}, "its_peak": {"eV": 82, "Å²": 6.33}, "BEB_rate_coefficient_for_Maxwellian_electrons_m³_per_s": {"kT = 2 eV": {"value": 3.2e-16, "with_the_methods'_highest_and_lowest_ionisation_energies": [3.1e-16, 3.3e-16]}, "kT = 3 eV": {"value": 1.9e-15, "with_the_methods'_highest_and_lowest_ionisation_energies": [1.9e-15, 2e-15]}, "kT = 5 eV": {"value": 1e-14, "with_the_methods'_highest_and_lowest_ionisation_energies": [1e-14, 1e-14]}, "kT = 10 eV": {"value": 4.6e-14, "with_the_methods'_highest_and_lowest_ionisation_energies": [4.6e-14, 4.6e-14]}}, "on_G₀W₀'s_levels": {"G₀W₀_levels_[binding_eV,kinetic_eV,electrons,make-up]": [[8.1, 25.7, 1, "34% In 5p, 31% In 5s"], [10.8, 43.6, 1, "57% O 2p, 23% H 1s"], [10.9, 58.2, 2, "94% O 2p"], [11.6, 45.9, 1, "59% O 2p, 24% H 1s"], [12.5, 37.3, 1, "34% O 2p, 31% In 5s"], [13.3, 38.4, 1, "34% O 2p, 28% In 5s"], [15.7, 46.7, 2, "59% O 2p"], [24.7, 120.3, 8, "98% In 4d"], [25.0, 120.5, 2, "100% In 4d"], [29.5, 73.6, 2, "72% O 2s"], [85.2, 89.9, 6, "100% In 4p", "DFT's"], [128.3, 60.5, 2, "100% In 4s", "DFT's"], [522.0, 793.9, 2, "100% O 1s", "DFT's"]], "BEB_cross_section_Å²": {"10 eV": 0.238, "12 eV": 0.619, "15 eV": 1.52, "20 eV": 2.93, "30 eV": 4.8, "50 eV": 6.59, "70 eV": 7.07, "100 eV": 7.04, "200 eV": 5.92, "500 eV": 3.71, "1000 eV": 2.32}, "its_peak": {"eV": 80, "Å²": 7.12}, "BEB_rate_coefficient_for_Maxwellian_electrons_m³_per_s": {"kT = 2 eV": 3.4e-16, "kT = 3 eV": 2.1e-15, "kT = 5 eV": 1.1e-14, "kT = 10 eV": 5.2e-14}, "agreement": "Its first level, at 8.12 eV, is 1% above ωB97M-V's vertical ionisation energy. Its peak is 12% above that on Hartree–Fock's levels, and its rate at kT = 3 eV is 10% above theirs."}, "in_ωB97M-V": {"dipole_moment_D": 2.11, "mean_polarisability_Å³": 7.46}, "atoms_in_ωB97X-D3(BJ)_Å": "In 0.000 0.000 0.000; H -1.038 1.366 0.374; O 1.388 -0.370 1.392; H 1.968 -1.114 1.211", "run_times": ["ωB97X-D3(BJ) relaxations of a neutral species, with its vibrations, and its single points in four functionals and with spin–orbit coupling, and its ions at that structure, its Hartree–Fock orbitals and its dipole in small fields, in PySCF (4 atoms): 104 s on 4 vCPUs (AMD EPYC).", "ωB97X-D3(BJ) single points of a neutral and its cation, with the neutral's Hartree–Fock orbitals and G0W0 levels, in PySCF (4 atoms): 21 s on 4 vCPUs (AMD EPYC)."]}